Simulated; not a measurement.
{"material": "amorphous SiO₂/largely crystalline HfO₂ with an oxide layer of 50% Cs and 50% Te", "family": "dipole layers between amorphous silica and largely crystalline hafnia", "design": {"dopant": "Te", "codopant": "Cs", "share": 50}, "added_cations_1e14_per_cm2": {"Cs": 3.63, "Te": 3.63}, "method": "Learned potentials made this structure. NEP89 quenched the two films, and PET-MAD relaxed them, and then, with every mass set to 25 u, melted the middle of the stack at 5000 K, held it at 3200 K for 4.5 ps, cooled it to 1400 K in 9 ps and then to 100 K, and relaxed it. r²SCAN at 500 eV (PAW, Γ point, dipole correction) then relaxed it for up to 12 steps, towards 0.12 eV/Å. Atoms tagged 0 stayed where the potentials put them, and those tagged 2 moved as one body. The undoped stacks' and crystalline oxides' values were calculated beforehand in the DFT code, with the same PAW files. A threshold shift is the vacuum step of a blank, which is the same stack with a layer of HfO₂, less this stack's.", "check_against_measurements": "This method missed its check: for six elements, differences between mean shifts were 0.32 V off, where 0.25 was allowed and predicting no change gives 0.44. That supports a large change's direction, and not its size. The other quantities are unchecked. No measured shift was compared for Cs. No measured shift was compared for Te.", "limits": "There is no silicon channel, gate metal or fixed charge, and the layer was put at the interface by hand. The potentials have no explicit long-range electrostatics. PET-MAD's energies favour large dipoles more than r²SCAN's do, so it probably exaggerates differences between layers. The slab's free faces can set its gap. The melt's height is fixed by an assumed volume for each oxide, which the added thickness mostly repeats.", "note": "This is one small glass. Its step scatters from glass to glass by 0.6 to 1.2 V, depending on the layer, so only the mean of many is a prediction. A state's shares are as the DFT code divides it among the atoms, and another division would give other shares.", "zero_of_the_shifts": "The blank only adds HfO₂ to HfO₂, which should shift nothing, yet its vacuum step lies 0.26 ± 0.05 V from that of the stack with no layer, for an unknown cause. So the zero of these shifts is unsure by about that much, and those from the blank were mostly more negative than the measured ones.", "threshold_shift_of_all_cells_V": {"mean": -1.445, "standard_error": 0.093, "cells": 127, "mean_from_the_stack_with_no_layer": -1.183}, "r2SCAN": {"vacuum_step_hafnia_less_silica_eV": -0.968, "slab_gap_eV": 3.135, "highest_filled_state_shares": {"O": 0.74, "Si": 0.02, "Hf": 0.02, "Te": 0.22, "Cs": 0.0}, "lowest_empty_state_shares": {"O": 0.43, "Si": 0.0, "Hf": 0.04, "Te": 0.5, "Cs": 0.03}, "threshold_shift_V": -0.46, "largest_force_left_eV_per_angstrom": 0.307, "dopants": {"Cs": {"effective_coordination_number": 6.52, "oxygen_bond_angstrom": 3.181, "share_of_its_oxygens_on_Si": 0.52, "share_of_its_oxygens_on_Hf": 0.29}, "Te": {"effective_coordination_number": 3.12, "oxygen_bond_angstrom": 1.916, "share_of_its_oxygens_on_Si": 0.23, "share_of_its_oxygens_on_Hf": 0.46}}, "Si_O_Si_bridges": 46, "oxygens_on_one_Si": 4, "O_O_bonds": 0}, "structure_from_the_learned_potentials": {"cell_angstrom": [10.5, 10.5, 30.0], "elements": "O Si Si Si O O O Si O O O Si Si O Si O Si Si Si O Si O O Si O O O Si Si O O O O O Si O O Si O O Si O O O O Si O O Si O O O O Si O Si O O O Si Si O O Si O O O O O O O O O O O O O O O Hf O O O Hf O O O Hf O O Hf O Hf O O O O Hf O O O Hf O O Hf O O Hf Hf Hf O O O Hf O Hf O O O O O Hf Hf Hf Hf O O O Hf Hf O O Hf O O O Hf Hf Hf O Hf O O O O Te O Cs O O O Cs Te Cs Te O O O Cs O O Te", "tags": "001111000001101110010001101001100011101001111100110101001111100011011110122121111112121212212111211222211221211221212212121221111222122211212221111111111111111111", "positions_angstrom": [[3.377, 3.662, 5.742], [4.443, 4.417, 6.725], [6.971, 6.326, 8.942], [4.533, 0.742, 12.367], [7.428, 7.014, 12.771], [1.376, 6.264, 11.585], [4.053, 10.207, 8.19], [3.452, 9.07, 7.187], [10.32, 10.194, 5.555], [0.429, 7.787, 6.838], [9.6, 4.135, 7.053], [3.386, 8.727, 11.791], [4.841, 10.162, 9.625], [0.727, 4.237, 5.098], [9.036, 1.398, 12.428], [4.502, 0.812, 10.748], [0.697, 7.687, 11.122], [1.226, 7.245, 8.187], [0.24, 4.218, 8.172], [3.308, 4.689, 12.671], [5.361, 7.169, 6.67], [0.87, 9.965, 8.01], [9.397, 2.346, 5.064], [8.137, 7.677, 11.559], [10.045, 2.619, 12.007], [4.699, 8.564, 6.283], [1.314, 7.949, 15.602], [9.644, 3.925, 5.466], [10.428, 0.563, 8.685], [1.792, 8.835, 11.529], [9.067, 10.33, 9.207], [4.219, 6.012, 6.603], [7.773, 5.666, 7.697], [6.551, 6.678, 5.678], [3.341, 3.279, 11.867], [4.546, 3.419, 10.788], [10.289, 3.746, 9.64], [0.819, 9.331, 6.51], [9.762, 0.082, 12.905], [2.749, 7.837, 8.025], [1.814, 3.294, 5.944], [7.93, 6.909, 10.07], [3.685, 2.055, 12.862], [3.765, 9.899, 12.848], [8.143, 1.98, 13.691], [2.952, 5.979, 11.748], [6.019, 4.172, 6.333], [0.948, 5.666, 8.283], [7.801, 10.407, 10.21], [6.419, 10.389, 9.334], [9.992, 1.498, 7.432], [9.767, 7.789, 11.789], [1.41, 1.772, 5.534], [4.564, 4.592, 9.67], [2.364, 9.515, 6.059], [7.235, 5.285, 6.188], [3.665, 7.262, 12.435], [0.628, 1.297, 9.923], [0.552, 7.798, 9.532], [0.464, 2.712, 10.689], [6.977, 1.027, 14.333], [4.112, 3.984, 8.25], [5.928, 7.349, 8.198], [10.37, 1.303, 5.85], [6.073, 5.147, 9.631], [1.945, 3.15, 11.105], [1.483, 3.366, 7.542], [7.647, 9.195, 11.234], [4.32, 8.842, 10.452], [6.14, 1.774, 15.487], [3.544, 5.72, 10.245], [8.346, 4.826, 5.071], [10.378, 1.697, 19.225], [3.382, 5.418, 23.118], [10.381, 0.167, 23.115], [8.686, 1.527, 21.288], [6.881, 7.945, 22.928], [5.162, 4.082, 20.855], [5.42, 6.156, 17.388], [3.461, 8.191, 20.871], [5.103, 6.737, 21.3], [1.551, 1.547, 21.277], [4.884, 3.049, 17.468], [10.382, 3.944, 24.504], [10.41, 4.516, 19.263], [8.63, 2.65, 24.875], [10.259, 9.623, 19.189], [1.632, 1.28, 23.398], [8.38, 9.334, 20.758], [5.131, 7.902, 24.884], [3.382, 3.942, 24.501], [7.132, 1.464, 19.1], [5.134, 1.279, 23.398], [6.878, 4.258, 19.017], [1.549, 6.824, 21.245], [10.374, 7.083, 19.195], [3.38, 2.691, 22.914], [8.755, 0.485, 19.644], [3.433, 6.976, 19.335], [1.636, 5.09, 24.935], [3.382, 0.164, 23.112], [8.632, 6.536, 23.415], [1.631, 2.65, 24.869], [10.399, 0.471, 15.601], [0.507, 8.316, 17.541], [8.632, 10.347, 24.932], [10.383, 5.42, 23.122], [5.074, 5.559, 19.427], [10.381, 9.199, 24.51], [1.549, 0.392, 19.454], [8.457, 5.785, 17.422], [5.132, 2.649, 24.87], [10.374, 2.695, 22.917], [8.594, 5.541, 19.533], [5.132, 5.089, 24.933], [10.335, 8.236, 20.816], [10.373, 7.946, 22.929], [8.629, 7.904, 24.89], [1.522, 6.32, 17.538], [6.88, 2.693, 22.915], [5.136, 9.21, 20.467], [8.631, 1.283, 23.4], [6.758, 2.821, 20.721], [5.134, 6.531, 23.412], [6.883, 3.942, 24.503], [8.751, 6.796, 21.25], [5.138, 1.631, 21.282], [6.784, 4.511, 15.655], [6.747, 8.126, 20.891], [3.382, 9.198, 24.507], [6.884, 5.418, 23.12], [1.633, 10.345, 24.929], [10.434, 3.063, 20.815], [5.131, 10.345, 24.93], [1.629, 7.903, 24.882], [8.634, 5.091, 24.936], [1.689, 5.593, 19.571], [3.425, 2.841, 20.691], [6.882, 9.197, 24.509], [1.68, 4.072, 21.022], [1.632, 6.532, 23.412], [6.883, 0.165, 23.115], [3.38, 7.943, 22.927], [3.108, 1.556, 19.179], [7.642, 10.179, 14.936], [6.635, 3.003, 17.07], [9.299, 8.72, 16.65], [6.964, 4.404, 12.507], [8.037, 1.244, 11.126], [1.567, 5.03, 15.023], [8.547, 4.019, 20.919], [5.092, 10.035, 17.699], [6.989, 6.292, 16.363], [10.102, 3.413, 16.225], [2.428, 6.415, 15.817], [1.767, 9.331, 20.766], [3.326, 4.453, 19.202], [5.953, 0.755, 13.096], [2.681, 1.392, 15.66], [6.897, 6.852, 19.418], [1.968, 9.671, 17.873], [9.545, 9.56, 14.79]]}, "structure_after_r2SCAN": {"cell_angstrom": [10.5, 10.5, 30.0], "elements": "O Si Si Si O O O Si O O O Si Si O Si O Si Si Si O Si O O Si O O O Si Si O O O O O Si O O Si O O Si O O O O Si O O Si O O O O Si O Si O O O Si Si O O Si O O O O O O O O O O O O O O O Hf O O O Hf O O O Hf O O Hf O Hf O O O O Hf O O O Hf O O Hf O O Hf Hf Hf O O O Hf O Hf O O O O O Hf Hf Hf Hf O O O Hf Hf O O Hf O O O Hf Hf Hf O Hf O O O O Te O Cs O O O Cs Te Cs Te O O O Cs O O Te", "tags": "001111000001101110010001101001100011101001111100110101001111100011011110122121111112121212212111211222211221211221212212121221111222122211212221111111111111111111", "positions_angstrom": [[3.377, 3.662, 5.742], [4.443, 4.417, 6.725], [6.965, 6.324, 8.951], [4.551, 0.708, 12.473], [7.527, 6.986, 12.797], [1.324, 6.256, 11.625], [4.053, 10.207, 8.19], [3.452, 9.07, 7.187], [10.32, 10.194, 5.555], [0.429, 7.787, 6.838], [9.6, 4.135, 7.053], [3.407, 8.686, 11.786], [4.858, 10.136, 9.634], [0.727, 4.237, 5.098], [8.825, 1.566, 12.317], [4.658, 0.748, 10.84], [0.695, 7.7, 11.129], [1.226, 7.245, 8.187], [0.24, 4.218, 8.172], [3.173, 4.616, 12.66], [5.361, 7.169, 6.67], [0.87, 9.965, 8.01], [9.397, 2.346, 5.064], [8.147, 7.691, 11.556], [9.944, 2.706, 11.924], [4.699, 8.564, 6.283], [1.395, 8.425, 15.782], [9.644, 3.925, 5.466], [10.428, 0.563, 8.685], [1.811, 8.813, 11.545], [9.078, 10.309, 9.208], [4.219, 6.012, 6.603], [7.773, 5.666, 7.697], [6.551, 6.678, 5.678], [3.291, 3.21, 11.84], [4.513, 3.389, 10.789], [10.258, 3.746, 9.615], [0.819, 9.331, 6.51], [9.504, 0.259, 12.88], [2.749, 7.837, 8.025], [1.814, 3.294, 5.944], [7.925, 6.934, 10.067], [3.62, 2.005, 12.846], [3.817, 9.82, 12.855], [7.925, 2.313, 13.474], [2.9, 5.937, 11.753], [6.019, 4.172, 6.333], [0.948, 5.666, 8.283], [7.776, 10.384, 10.169], [6.422, 10.294, 9.258], [9.992, 1.498, 7.432], [9.769, 7.844, 11.78], [1.41, 1.772, 5.534], [4.556, 4.576, 9.681], [2.364, 9.515, 6.059], [7.235, 5.285, 6.188], [3.675, 7.202, 12.407], [0.615, 1.287, 9.924], [0.562, 7.788, 9.539], [0.42, 2.707, 10.653], [6.961, 1.408, 14.452], [4.112, 3.984, 8.25], [5.928, 7.349, 8.198], [10.37, 1.303, 5.85], [6.05, 5.166, 9.662], [1.899, 3.115, 11.078], [1.483, 3.366, 7.542], [7.619, 9.201, 11.234], [4.297, 8.813, 10.426], [6.274, 2.361, 15.551], [3.498, 5.675, 10.256], [8.346, 4.826, 5.071], [10.731, 2.171, 19.429], [3.72, 5.906, 23.291], [10.719, 0.654, 23.288], [9.005, 1.998, 21.435], [7.218, 8.433, 23.1], [5.561, 4.568, 20.92], [5.756, 6.631, 17.511], [3.836, 8.65, 21.041], [5.451, 7.208, 21.474], [1.908, 2.028, 21.455], [5.373, 3.505, 17.743], [10.72, 4.432, 24.676], [10.774, 5.011, 19.461], [8.968, 3.138, 25.048], [10.65, 10.11, 19.481], [1.969, 1.768, 23.57], [8.683, 9.811, 20.891], [5.468, 8.39, 25.056], [3.72, 4.43, 24.673], [7.486, 1.944, 19.223], [5.471, 1.767, 23.57], [7.35, 4.694, 19.048], [1.872, 7.297, 21.4], [10.648, 7.582, 19.37], [3.718, 3.179, 23.087], [9.097, 0.961, 19.784], [3.805, 7.428, 19.506], [1.973, 5.578, 25.107], [3.719, 0.652, 23.284], [8.969, 7.024, 23.588], [1.968, 3.138, 25.041], [10.312, 1.538, 15.358], [0.751, 8.9, 17.755], [8.97, 10.834, 25.104], [10.72, 5.908, 23.295], [5.409, 6.046, 19.542], [10.718, 9.687, 24.683], [1.893, 0.882, 19.671], [8.849, 6.487, 17.55], [5.469, 3.136, 25.042], [10.712, 3.183, 23.089], [8.967, 6.038, 19.674], [5.47, 5.577, 25.106], [10.67, 8.697, 21.013], [10.71, 8.434, 23.101], [8.966, 8.391, 25.062], [1.88, 6.883, 17.734], [7.218, 3.181, 23.088], [5.479, 9.665, 20.595], [8.969, 1.771, 23.573], [7.132, 3.287, 20.863], [5.471, 7.019, 23.584], [7.221, 4.43, 24.676], [9.073, 7.285, 21.424], [5.488, 2.136, 21.445], [7.248, 4.996, 15.917], [7.087, 8.586, 21.054], [3.719, 9.686, 24.679], [7.221, 5.906, 23.292], [1.97, 10.833, 25.101], [10.778, 3.557, 20.979], [5.468, 10.833, 25.102], [1.966, 8.391, 25.054], [8.971, 5.579, 25.108], [2.039, 6.065, 19.741], [3.787, 3.326, 20.846], [7.219, 9.685, 24.682], [2.044, 4.551, 21.19], [1.969, 7.02, 23.584], [7.22, 0.653, 23.288], [3.717, 8.431, 23.099], [3.433, 2.06, 19.334], [7.776, 10.686, 15.162], [7.094, 3.426, 17.27], [9.667, 9.756, 16.964], [6.186, 4.714, 13.11], [7.902, 1.295, 10.991], [2.3, 5.718, 15.176], [8.888, 4.518, 21.08], [5.252, 10.641, 17.766], [7.328, 6.795, 16.524], [10.129, 4.831, 14.17], [2.802, 7.207, 16.076], [2.178, 9.804, 20.941], [3.657, 4.906, 19.325], [5.849, 0.794, 13.4], [2.79, 2.957, 16.428], [7.224, 7.289, 19.586], [2.244, 10.19, 18.01], [9.73, 10.355, 14.978]]}, "run_times": ["melt and quench of 2 cells with the learned potential PET-MAD, 64 runs (162 atoms): 2,031 to 5,428 s each on 4 vCPUs (AMD EPYC, Intel Xeon).", "r²SCAN relaxation, 127 runs (162 atoms): 138 to 1,164 s each on 16 vCPUs (AMD EPYC, Intel Xeon).", "HSE06 single point, 4 runs (162 atoms): 661 to 1,314 s each on 16 vCPUs (AMD EPYC, Intel Xeon)."]}